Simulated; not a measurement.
{"formula": "Y2Sc4Au3C3", "space_group": "C2/c", "property": "relaxed structure and formation energy", "method": {"name": "r²SCAN", "program": "dft", "known_error": "On alloys and other crystals with few anions or none in our tests, it missed measured formation enthalpies by 0.05 eV per atom and volumes by 1.5% on average. Its competing phases and elements may have used any of our builds. Put on one zero, their energies agreed within 0.13 meV per atom in nine of ten, but about one magnetic run in fifty ended in another state."}, "notes": ["The values with spin–orbit coupling rest on a further run, with no atom moved and the spins started along c. All the others leave it out.", "The hull is built from a list of measured and predicted phases of these elements, in the same method. Most of those were relaxed by a learned potential and then loosely by DFT, which in a few left the potential's cell as it was.", "In our tests the cohesive energies of 22 transition metals missed by 0.4 eV per atom on average, and a compound carries its elements' errors in proportion.", "The states at the Fermi level are averaged over about 0.1 eV.", "A label such as Sc1 counts that element's sites, in the structure's order.", "Our list of phases has no other structure of this formula, so none was compared."], "caution": "Some of these results are doubtful; see the notes after them.", "structure": {"cell": {"a": 10.363, "b": 5.969, "c": 14.148, "beta": 104.2}, "sites": [["Y", "8f", 0.0447, 0.0813, 0.8901], ["Sc", "8f", 0.1119, 0.4118, 0.083], ["Sc", "8f", 0.2254, 0.4184, 0.4171], ["Au", "4e", 0, 0.4756, 0.25], ["Au", "8f", 0.2177, 0.1321, 0.2503], ["C", "4c", 0.25, 0.25, 0], ["C", "8f", 0.0845, 0.2561, 0.4991]], "relaxed_in": "r²SCAN", "before_relaxation": {"source": "a calculated one from the Open Quantum Materials Database", "space_group": "C2/c", "cell": {"a": 10.281, "b": 5.932, "c": 14.501, "beta": 103.96}, "sites": [["Y", "8f", 0.0457, 0.0829, 0.8917], ["Sc", "8f", 0.1109, 0.4129, 0.0815], ["Sc", "8f", 0.224, 0.4181, 0.4185], ["Au", "4e", 0, 0.4295, 0.25], ["Au", "8f", 0.242, 0.1568, 0.25], ["C", "4c", 0.25, 0.25, 0], ["C", "8f", 0.0845, 0.2539, 0.4999]]}}, "values": {"formation_energy_eV_per_atom": -0.714, "energy_above_hull_meV_per_atom": 51, "cohesive_energy_eV_per_atom": 5.5, "band_gap_eV": 0.0, "states_at_fermi_level_per_eV_per_atom": 0.57, "unenhanced_sommerfeld_coefficient_mJ_per_K2_per_mol_of_atoms": 1.35, "density_g_per_cm3": 7.71, "volume_Å3_per_atom": 17.68, "magnetic_order": "ferromagnetic", "kind_of_order_is_decided_in_this_method": false, "net_moment_μB_per_formula_unit": 1.28, "formation_energy_with_spin_orbit_eV_per_atom": -0.722, "band_gap_with_spin_orbit_eV": 0.0, "states_at_fermi_level_with_spin_orbit_per_eV_per_atom": 0.61, "dimensions_of_bonding": 3, "is_polar": false, "nearest_neighbours_Å": {"Sc–C": 2.28, "Y–C": 2.51, "Sc–Au": 2.87}, "neighbours": {"Y": "3 C (1 at 2.51 and 2 at 2.52 Å), 3 Au (1 at 3.21, 1 at 3.24 and 1 at 3.27 Å), 8 Sc at 3.30 to 3.50 Å and 1 Y at 3.59 Å", "Sc1 and Sc2": "3 C at 2.28 to 2.29 Å, 3 Au at 2.87 to 2.91 Å, 5 Sc at 3.04 to 3.50 Å and 4 Y at 3.30 to 3.50 Å", "Au1 and Au2": "4 Sc at 2.87 to 2.91 Å, 4 Au at 3.05 to 3.07 Å and 2 Y at 3.21 to 3.27 Å", "C1 and C2": "4 Sc at 2.28 to 2.29 Å and 2 Y at 2.51 to 2.52 Å [CSc₄Y₂ octahedron, angles 83 to 100°]"}, "lowest_mixture_of_other_formulas": [{"formula": "Sc4C3", "space_group": "I-43d", "share_of_atoms": 0.405, "formation_energy_eV_per_atom": -0.641, "structure_is_from": "the Materials Project"}, {"formula": "YAu", "space_group": "Cmcm", "share_of_atoms": 0.333, "formation_energy_eV_per_atom": -0.957, "structure_is_from": "the Materials Project"}, {"formula": "Sc15C19", "space_group": "P4/mnc", "share_of_atoms": 0.137, "formation_energy_eV_per_atom": -0.563, "structure_is_from": "the Materials Project"}, {"formula": "ScAu2", "space_group": "I4/mmm", "share_of_atoms": 0.125, "formation_energy_eV_per_atom": -0.874, "structure_is_from": "the Materials Project"}], "energy_above_that_mixture_meV_per_atom": 51}, "notes_on_the_results": {"notes": ["DFT reaches this structure both by itself and after a learned potential has taken the relaxation's first steps. No distortion of lower symmetry was looked for, except any that an order of spins or orbitals brings, so the crystal may be unstable against one.", "Through its 3 C, Y shares edges with 1 Y and 2 Sc, and corners with 1 Y (Y–C–Y 180°) and 8 Sc. Through its 3 C, each Sc shares edges with 1 Y and 2 Sc, and corners with 4 Y and 5 Sc (Sc–C–Sc 96 to 180°). That count leaves out Au.", "The formation energy is relative to hcp Y (ferromagnetic in r²SCAN, unlike the real metal; the moments lower that metal by about 40 meV per Y atom), hcp Sc (ferromagnetic in r²SCAN, unlike the real metal; the moments lower that metal by about 40 meV per Sc atom), fcc Au and graphite.", "The magnetic order is undecided, since the lowest states are too close to rank with confidence. DFT often gives a metal weak moments that the real one lacks, so this one's may not be real."]}, "run_times": {"relaxation_and_ground_state": ["The learned potential PET-MAD, first guess at the structure, which DFT may not use (24 atoms): 15 s on 4 vCPUs (AMD EPYC).", "r²SCAN single point, 2 runs (24 atoms, 24 k-points, spin-polarised): 35 to 41 s each on 4 vCPUs (Intel Xeon).", "r²SCAN single point, 23 runs: from 12 s (24 atoms, 100 k-points, light settings) to 3.9 min (48 atoms, 50 k-points, spin-polarised, light settings) on 16 vCPUs, summing to 29 min.", "r²SCAN relaxation, 6 runs (24 atoms): from 22 s (36 k-points, 6 steps) to 5.1 min (243 k-points, spin-polarised, 7 steps) on 16 vCPUs (Intel Xeon), summing to 10 min.", "r²SCAN single point with band energies (24 atoms, 243 k-points, bands at 169 k-points, spin-polarised): 2.5 min on 16 vCPUs (Intel Xeon).", "r²SCAN single point with density of states (24 atoms, 50 k-points, 400-point k-mesh for the density of states, spin-polarised): 44 s on 16 vCPUs (Intel Xeon).", "r²SCAN+SOC single point with density of states (24 atoms, 50 k-points, 400-point k-mesh for the density of states): 3.9 min on 16 vCPUs (Intel Xeon).", "Together these used 13 vCPU-hours."]}}